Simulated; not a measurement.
{"formula": "Ag2BeSnSe4", "space_group": "I-4", "property": "surface energy and band edges", "of": {"face": "(1 1 2)", "terminations": ["half a plane of Se, with 3 Se at 0.36 Å beneath it as cut", "half a plane of Se, with Ag2BeSn at 2.23 Å beneath it as cut"]}, "method": {"name": "r²SCAN+rVV10 on a slab", "program": "dft"}, "notes": ["The cut leaves half of one plane on each side, and a face that ends in a whole plane can have very different values.", "The cut breaks 5.2 Ag–Se (2.63 to 2.65 Å), 2.6 Sn–Se (2.56 Å) and 0.9 Be–Se (2.23 Å) bonds per nm², for the two new faces together.", "The slab's two sides differ, so its energy and stress are their means, and any pair of numbers is in the order of the terminations.", "The slab is bare and stoichiometric. A learned potential (PET-OMat) chose its cut.", "The values leave out spin–orbit coupling.", "The remaining notes are on the crystal's structure and ground state.", "r²SCAN+rVV10 puts Cu's and Ag's filled d levels too high, so such a compound's gap is typically 0.6 to 1.1 eV too narrow, and can close."], "caution": "Some of these results are doubtful; see the notes after them.", "structure": {"cell": {"a": 5.965, "c": 10.844}, "sites": [["Ag", "2a", 0, 0, 0], ["Ag", "2c", 0, 0.5, 0.25], ["Be", "2b", 0, 0, 0.5], ["Sn", "2d", 0, 0.5, 0.75], ["Se", "8g", 0.2159, 0.227, 0.6127]], "relaxed_in": "r²SCAN+rVV10", "starting_structure": "a calculated one from the Alexandria database", "slab": {"atoms": 96, "thickness_A": 20.0, "surface_cell": {"a": 8.44, "b": 13.74, "gamma": 90.0}}}, "values": {"mean_surface_energy_J_per_m2": null, "ionisation_energy_eV": null, "electron_affinity_eV": null}, "ground_state": {"method": "r²SCAN+rVV10", "program": "dft", "energy_above_hull_meV_per_atom": 15, "magnetic_order": "none"}, "notes_on_the_results": {"notes": ["As cut, the slab has an electric field inside, from a polar cut or from charge that passes between its sides, and it wasn't relaxed. Another termination of this face needn't have one. Such a field tilts a slab's levels, and makes its energy depend on its thickness. So its figures are unreliable, and none is given as a value."], "on_the_method": {"known_error": "None applies, since it gives no value."}}, "run_times": {"this_property": ["The learned potential PET-OMat, first guess at the structure, which DFT may not use (8 atoms): 9 s on 4 vCPUs (AMD EPYC).", "The learned potential PET-OMat, screening and relaxations of candidate slabs, 5 runs (at most 128 atoms): from 67 s (1 face) to 9.0 min (14 faces) on 16 vCPUs, summing to 14 min.", "r²SCAN+rVV10 single point, 45 runs: from 13 s (16 atoms, 85 k-points) to 32 min (144 atoms, 20 k-points, cell with vacuum) on 16 vCPUs, summing to 2.9 h.", "r²SCAN+rVV10 single point, 4 runs (8 atoms): from 38 s (200 k-points) to 51 s (175 k-points) on 4 vCPUs (Intel Xeon), summing to 2.9 min.", "r²SCAN+rVV10 relaxation in a fixed cell, 7 runs (cell with vacuum): from 58 s (24 atoms, 36 k-points, 4 steps) to 4.6 min (72 atoms, 8 k-points, 8 steps) on 16 vCPUs (Intel Xeon), summing to 18 min.", "HSE06 single point with band energies (8 atoms, 75 k-points, bands at 2 k-points): 45 s on 16 vCPUs (Intel Xeon).", "r²SCAN+rVV10 single point with band energies, 2 runs (8 atoms, bands at 1 k-point): 13 s (75 k-points) and 14 s (5×5×5 k-mesh) on 4 vCPUs (Intel Xeon).", "r²SCAN+rVV10 single point with band energies, 2 runs (bands at 22 k-points, cell with vacuum): 2.6 min (48 atoms, 15 k-points) and 6.0 min (72 atoms, 10 k-points) on 16 vCPUs (Intel Xeon).", "HSE06 single point, 3 runs (cell with vacuum): from 1.8 min (24 atoms, 9 k-points) to 3.1 min (48 atoms, 3 k-points) on 16 vCPUs (Intel Xeon), summing to 7.7 min.", "Together these used 59 vCPU-hours.", "These runs were for 10 cuts of its faces together."]}}